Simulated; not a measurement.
{"formula": "TlBeMnTe3", "space_group": "Cmcm", "property": "relaxed structure and formation energy", "method": {"name": "r²SCAN+rVV10", "program": "our DFT code"}, "notes": ["A learned potential took the relaxation's first steps, and DFT finished it. No distortion of lower symmetry was looked for, except any that an order of spins or orbitals brings, so the crystal may be unstable against one.", "The values with spin–orbit coupling rest on a further run, with no atom moved and the spins started along c. All the others leave it out. In our tests on six compounds, our DFT code and VASP differed by 0.01 eV per atom on average in the coupling's effect on the formation energy.", "The hull is built from a list of measured and predicted phases of these elements, in the same method. Most of those were relaxed by a learned potential and then loosely by DFT, which in a few left the potential's cell as it was.", "In our tests the cohesive energies of 22 transition metals missed by 0.4 eV per atom on average, and a compound carries its elements' errors in proportion.", "Without spin–orbit coupling, which lowers free atoms of Tl, Pb, Bi and Po, the cohesive energy is too high.", "The states at the Fermi level are averaged over about 0.1 eV.", "A label such as Te1 counts that element's sites, in the structure's order.", "Our list of phases has no other structure of this formula, so none was compared.", "r²SCAN+rVV10 can give a metal moments that are too large, or that the real one lacks, and can choose the wrong order."], "values": {"formation_energy_eV_per_atom": -0.391, "energy_above_hull_meV_per_atom": 54, "cohesive_energy_eV_per_atom": 3.26, "band_gap_eV": 0.0, "states_at_fermi_level_per_eV_per_atom": 0.35, "unenhanced_sommerfeld_coefficient_mJ_per_K2_per_mol_of_atoms": 0.84, "density_g_per_cm3": 6.74, "volume_Å3_per_atom": 26.72, "magnetic_order": "ferromagnetic", "kind_of_order_is_decided_in_this_method": true, "net_moment_μB_per_formula_unit": 4.0, "formation_energy_with_spin_orbit_eV_per_atom": -0.366, "band_gap_with_spin_orbit_eV": 0.0, "states_at_fermi_level_with_spin_orbit_per_eV_per_atom": 0.4, "dimensions_of_bonding": 3, "is_polar": false, "nearest_neighbours_Å": {"Be–Te": 2.45, "Mn–Te": 2.8, "Tl–Te": 3.44}, "neighbours": {"Tl": "8 Te (6 at 3.44 and 2 at 3.78 Å) and 2 Be at 3.71 Å", "Be": "4 Te (2 at 2.45 and 2 at 2.49 Å) [BeTe₄ tetrahedron, angles 107 to 117°]", "Mn": "6 Te (4 at 2.80 and 2 at 2.85 Å) [MnTe₆ octahedron]", "Te1": "2 Be at 2.49 Å (107° apart), 2 Mn at 2.85 Å and 2 Tl at 3.44 Å", "Te2": "1 Be at 2.45 Å, 2 Mn at 2.80 Å and 3 Tl (2 at 3.44 and 1 at 3.78 Å)"}, "shortest_distances_of_other_pairs_Å": {"Be–Mn": 3.42}, "lowest_mixture_of_other_formulas": [{"formula": "TlMnTe2", "space_group": "R-3m", "share_of_atoms": 0.667, "formation_energy_eV_per_atom": -0.436, "structure_is_from": "Alexandria"}, {"formula": "BeTe", "space_group": "F-43m", "share_of_atoms": 0.333, "formation_energy_eV_per_atom": -0.461, "structure_is_from": "the Materials Project"}], "energy_above_that_mixture_meV_per_atom": 54}, "structure": {"cell": {"a": 4.01, "b": 14.778, "c": 10.821}, "sites": [["Tl", "4c", 0, 0.2511, 0.25], ["Be", "4c", 0, 0.5398, 0.25], ["Mn", "4a", 0, 0, 0], ["Te", "4c", 0, 0.94, 0.25], ["Te", "8f", 0, 0.3741, 0.5566]], "relaxed_in": "r²SCAN+rVV10", "before_relaxation": {"source": "a calculated one from the Open Quantum Materials Database", "space_group": "Cmcm", "cell": {"a": 3.99, "b": 15.337, "c": 10.783}, "sites": [["Tl", "4c", 0, 0.2498, 0.25], ["Be", "4c", 0, 0.5374, 0.25], ["Mn", "4a", 0, 0, 0], ["Te", "4c", 0, 0.9405, 0.25], ["Te", "8f", 0, 0.3793, 0.5558]]}}, "notes_on_the_results": {"notes": ["Through its 8 Te, Tl shares faces with 2 Tl, edges with 4 Tl, 3 Be and 6 Mn, and corners with 4 Be and 4 Mn. Through its 4 Te, Be shares edges with 3 Tl and 4 Mn, and corners with 4 Tl and 2 Be (Be–Te–Be 107°). Through its 6 Te, Mn shares edges with 6 Tl, 4 Be and 2 Mn, and corners with 4 Tl and 2 Mn (Mn–Te–Mn 144°).", "The formation energy is relative to hcp Tl, hcp Be, antiferromagnetic δ-Mn (lower in r²SCAN+rVV10 than its usual form) and trigonal Te."], "on_the_method": {"known_error": "On compounds with a large volume per atom in our tests, it missed measured formation enthalpies by 0.06 eV per atom and volumes by 1.7% on average. Its competing phases and elements may have used any of our builds. Put on one zero, their energies agreed within 0.13 meV per atom in nine of ten, but about one magnetic run in fifty ended in another state."}}, "run_times": {"relaxation_and_ground_state": ["The learned potential PET-OMat, first guess at the structure, which DFT may not use (12 atoms): 6 s on 4 vCPUs (AMD EPYC).", "Our DFT code, r²SCAN+rVV10 single point (12 atoms, 48 k-points, spin-polarised): 25 s on 4 vCPUs (Intel Xeon).", "Our DFT code, r²SCAN+rVV10 single point, 14 runs (spin-polarised, light settings): from 9 s (24 atoms, 72 k-points) to 59 s (24 atoms, 90 k-points) on 16 vCPUs, summing to 5.3 min.", "Our DFT code, r²SCAN+rVV10 relaxation, 5 runs (spin-polarised): from 26 s (24 atoms, 72 k-points, 7 steps) to 3.8 min (48 atoms, 72 k-points, 5 steps) on 16 vCPUs, summing to 7.3 min.", "Our DFT code, r²SCAN+rVV10 single point with band energies, 3 runs (12 atoms, 288 k-points, spin-polarised): from 10 s (bands at 11 k-points) to 51 s (bands at 150 k-points) on 16 vCPUs, summing to 96 s.", "Our DFT code, r²SCAN+rVV10 single point with density of states (12 atoms, 81 k-points, 648-point k-mesh for the density of states, spin-polarised): 12 s on 16 vCPUs (AMD EPYC).", "Our DFT code, r²SCAN+rVV10+SOC single point with density of states (12 atoms, 81 k-points, 648-point k-mesh for the density of states): 88 s on 16 vCPUs (Intel Xeon).", "Together these used 4.3 vCPU-hours."]}}